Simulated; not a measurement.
{"formula": "MgCo2(PO4)2", "space_group": "P2_1/c", "property": "surface energy and band edges", "of": {"face": "(0 1 1)", "termination": "O, with Co at 0.82 Å, O at 1.03 Å, P at 1.28 Å and O at 1.71 Å beneath it as cut"}, "method": {"name": "r²SCAN+U (U = 2.3 eV on Co) on a slab, with HSE06 for the band edges that are marked so", "program": "dft", "known_error": "Magnets with a gap are untested, and on ten faces of other crystals ionisation energies were on average 0.8 eV too low in r²SCAN and 0.4 eV off in HSE06, and up to 1.7 and 1.1 too low. No slab in those tests had a U."}, "notes": ["The slab was started in the crystal's magnetic order, and no other was tried at the face.", "The band edges are the crystal's own, and leave out the face's states in the gap.", "The moments are sizes, for each element's outermost atoms, however deep those lie. Each is within a sphere whose radius is about 0.4 of its atom's shortest bond, so a change in that bond at the face changes the value by that alone.", "The cut isn't flat, but goes round some atoms.", "The cut breaks 7.0 Co–O (1.98 to 2.02 Å) and 3.5 Mg–O (2.16 Å) bonds per nm², for the two new faces together.", "The slab is bare and stoichiometric. A learned potential (PET-OMat) chose its cut and starting positions, from which r²SCAN+U relaxed it, with its middle held. A reconstruction may have been missed.", "The remaining notes are on the crystal's structure and ground state.", "In our tests on oxides, the gap in r²SCAN with a U missed measured ones by 0.5 eV on average, and was about as often too wide as too narrow.", "r²SCAN+U can choose the wrong magnetic order, or give one to a crystal that really has none."], "caution": "Some of these results are doubtful; see the notes after them.", "values": {"surface_energy_J_per_m2": 0.66, "ionisation_energy_eV": 7.39, "electron_affinity_eV": 3.58, "ionisation_energy_hse06_eV": 7.94, "electron_affinity_hse06_eV": 3.0, "gap_at_face_eV": 3.35, "filled_surface_states_above_valence_top_eV": 0.35, "empty_surface_states_below_conduction_bottom_eV": 0.12, "tensile_surface_stress_averaged_over_directions_N_per_m": 0.9, "outer_atoms_move_out_from_slab_middle_A": {"O": -0.14}, "moment_within_spheres_of_topmost_atoms_μB": {"Co": 2.47}, "their_moment_within_spheres_in_the_crystal_μB": {"Co": 2.56}}, "structure": {"cell": {"a": 5.08, "b": 8.299, "c": 8.801, "beta": 120.46}, "sites": [["Mg", "2a", 0, 0, 0], ["Co", "4e", 0.0242, 0.1405, 0.6163], ["P", "4e", 0.3394, 0.6941, 0.3012], ["O", "4e", 0.1909, 0.6369, 0.7415], ["O", "4e", 0.196, 0.5791, 0.141], ["O", "4e", 0.2608, 0.6388, 0.4394], ["O", "4e", 0.3139, 0.1948, 0.1221]], "relaxed_in": "r²SCAN+U (U = 2.3 eV on Co)", "starting_structure": "a calculated one from the Materials Project", "slab": {"atoms": 156, "thickness_A": 16.8, "surface_cell": {"a": 10.16, "b": 12.1, "gamma": 111.6}}}, "ground_state": {"method": "r²SCAN+U", "program": "dft", "energy_above_hull_meV_per_atom": 0, "magnetic_order": "antiferromagnetic"}, "notes_on_the_results": {"notes": ["In HSE06 the crystal and the slab may have their open shells in different states, so its band edges are less sure.", "In the slab's middle, the orbitals that have a U started from the crystal's own filling. Near its faces they went on from a thinner slab's, which had started from that too. The free atoms were slightly shaken. Some or all of the outer Co ions ended in another filling than the crystal's. The outer ions' other fillings weren't searched, and one may lie lower."]}, "run_times": {"this_property": ["The learned potential PET-OMat, first guess at the structure, which DFT may not use (52 atoms): 12 s on 4 vCPUs (AMD EPYC).", "The learned potential PET-OMat, screening and relaxations of candidate slabs, 6 runs: from 9 s (at most 96 atoms) to 20 min (at most 200 atoms, 11 faces) on 16 vCPUs (AMD EPYC), summing to 30 min.", "r²SCAN+U relaxation in a fixed cell, 11 runs (spin-polarised): from 1.9 min (52 atoms, 24 k-points, 5 steps) to 19 min (156 atoms, 4 k-points, cell with vacuum, 7 steps) on 16 vCPUs, summing to 76 min.", "r²SCAN+U single point, 15 runs (spin-polarised): from 12 s (52 atoms, 3×3×3 k-mesh) to 8.5 min (156 atoms, 9 k-points, cell with vacuum) on 16 vCPUs, summing to 42 min.", "r²SCAN+U single point with band energies, 6 runs (spin-polarised): from 19 s (52 atoms, 18 k-points, bands at 1 k-point) to 18 min (156 atoms, 9 k-points, bands at 17 k-points, cell with vacuum) on 16 vCPUs (Intel Xeon), summing to 58 min.", "HSE06 single point (52 atoms, 12 k-points, spin-polarised): 2.1 min on 16 vCPUs (Intel Xeon).", "HSE06 single point (104 atoms, 2 k-points, spin-polarised, cell with vacuum): 4.3 h on 32 vCPUs (Intel Xeon).", "HSE06 single point, unfinished, 2 runs (104 atoms, 4 k-points, spin-polarised, cell with vacuum): 13 to 20 h each on 32 vCPUs (Intel Xeon).", "HSE06 single point, with its SCF unconverged, 2 runs (104 atoms, 4 k-points, spin-polarised, cell with vacuum): 43 to 68 min each on 32 vCPUs (Intel Xeon).", "Together these used 1294 vCPU-hours.", "These runs were for 4 cuts of its faces together."]}}